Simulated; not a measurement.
{"formula": "Mg(IO3)2·4H2O", "space_group": "P2_1/c", "property": "orbital make-up of the electronic states", "method": {"name": "r²SCAN+rVV10, with Löwdin's projections of the states", "program": "our DFT code", "known_error": "In our tests on 61 crystals, our DFT code and VASP agreed within 0.05 eV on a centre and 1 point on a share nine times in ten, but another choice of orbitals often changes a share by 10 to 60% of itself, and typically moves a centre by 0.1 eV, or by 0.3 for an early metal's d and 0.7 for a metal's p."}, "notes": ["Our DFT code projects the states on free atoms' orbitals, made orthogonal by Löwdin's method, and our own script averages over energy, so counts and shares are approximate.", "A shell's centre is the mean energy of the middle 80% of its filled states, over all its element's atoms, and its marks are the means around their 10% and 90% points. Its count includes its share of the bonds, so a formally empty shell has one too.", "What a shell has below the lowest energy that is counted, as in the 2s bands of N, O and F, is left out, so its count can be short.", "Energies are from the valence-band top, and states are counted down to −12 eV. A shell may have gaps between its marks, so its centre is a mean and needn't be a level. Weight in a distant band can pull a mark far out, and the centre too.", "The shares of the highest filled and the lowest empty state are means over any states that are degenerate with them. Those within 0.3 eV can differ, since a flatter band nearby can outweigh that state.", "The rest of the states lies in shells that aren't named, such as most elements' outer s, or in no orbital, as between the atoms. Most metals' empty p shells aren't projected on, so their neighbours' counts and shares take in part of that weight.", "These states are calculated without spin–orbit coupling, which would split I 5p.", "The remaining notes are on the crystal's structure and ground state.", "In a crystal of molecules, the gap in r²SCAN+rVV10 was typically 35 to 45% narrower than by G₀W₀ in our tests."], "structure": {"cell": {"a": 8.262, "b": 6.383, "c": 8.411, "beta": 100.2}, "sites": [["Mg", "2a", 0, 0, 0], ["H", "4e", 0.0089, 0.1176, 0.3132], ["H", "4e", 0.1572, -0.0043, 0.7585], ["H", "4e", 0.2662, 0.6182, 0.7255], ["H", "4e", 0.2765, 0.7261, 0.5567], ["I", "4e", 0.3413, 0.1842, 0.5346], ["O", "4e", 0.064, 0.5795, 0.2881], ["O", "4e", 0.1193, 0.2162, 0.485], ["O", "4e", 0.2343, 0.6039, 0.6081], ["O", "4e", 0.3432, 0.5748, 0.9412], ["O", "4e", 0.3542, 0.1086, 0.7438]], "relaxed_in": "r²SCAN+rVV10", "starting_structure": "a calculated one from the Materials Project"}, "values": {"filled_shells": {"H 1s": {"electrons_per_atom": 0.4, "centre_eV": -6.44, "lower_mark_eV": -7.2, "upper_mark_eV": -3.4}, "I 5p": {"electrons_per_atom": 2.3, "centre_eV": -4.56, "lower_mark_eV": -6.8, "upper_mark_eV": -2.0}, "O 2p": {"electrons_per_atom": 5.0, "centre_eV": -2.41, "lower_mark_eV": -6.4, "upper_mark_eV": -0.4}}, "shares_within_0.3_eV_of_the_valence_band_top_percent": {"O 2p": 88, "I 5p": 4, "the rest": 7}, "shares_within_0.3_eV_of_the_conduction_band_bottom_percent": {"I 5p": 54, "O 2p": 30, "H 1s": 1, "the rest": 15}, "shares_of_the_highest_filled_state_percent": {"O 2p": 86, "I 5p": 7, "the rest": 7}, "shares_of_the_lowest_empty_state_percent": {"I 5p": 56, "O 2p": 29, "H 1s": 1, "the rest": 14}}, "ground_state": {"method": "r²SCAN+rVV10", "program": "our DFT code", "energy_above_hull_meV_per_atom": 1, "magnetic_order": "none"}, "run_times": {"this_property": ["Our DFT code, r²SCAN+rVV10 single point with density of states (42 atoms, 36 k-points, 441-point k-mesh for the density of states): 1.8 min on 16 vCPUs (Intel Xeon)."]}}